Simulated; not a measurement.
{"formula": "Sc4AlC2Sb", "space_group": "P-6m2", "property": "electric field gradients and quadrupole couplings", "method": {"name": "r²SCAN", "program": "dft", "known_error": "In our tests on 74 crystals, 83 quadrupole couplings of various elements lay typically 10% from the measured ones, and within 25% four times in five, though small ones can be far off."}, "notes": ["The gradients are for atoms at rest. Vzz is the tensor's principal value of largest size. A coupling is the size of eQVzz/h, for the isotope's tabulated quadrupole moment Q (Stone, IAEA, INDC(NDS)-0833, 2021). A site's number counts its element's sites in the structure's order.", "Spin–orbit coupling is left out, which can move the gradients at and beside Sb. In our tests it moved some heavy elements' by next to nothing, and Bi's in Bi₂Se₃ by over half."], "caution": "Some of these results are doubtful; see the notes after them.", "values": {"sites": {"Sc1": {"Vzz_1e21_V_per_m2": 1.96, "asymmetry": 0.0, "isotope": "45Sc", "quadrupole_coupling_size_MHz": 10.4, "highest_NQR_line_MHz": 2.24}, "Sc2": {"Vzz_1e21_V_per_m2": 0.45, "asymmetry": 0.0, "isotope": "45Sc", "quadrupole_coupling_size_MHz": 2.38, "highest_NQR_line_MHz": 0.51}, "Al": {"Vzz_1e21_V_per_m2": -6.05, "asymmetry": 0.0, "isotope": "27Al", "quadrupole_coupling_size_MHz": 21.4, "highest_NQR_line_MHz": 6.43}, "C": {"Vzz_1e21_V_per_m2": 0.51, "asymmetry": 0.0}, "Sb": {"Vzz_1e21_V_per_m2": -35.8, "asymmetry": 0.0, "Vzz_axis": "along c", "isotope": "121Sb", "quadrupole_coupling_size_MHz": 470, "highest_NQR_line_MHz": 141}}}, "structure": {"cell": {"a": 3.358, "c": 14.606}, "sites": [["Sc", "2g", 0, 0, 0.3339], ["Sc", "2h", "1/3", "2/3", 0.167], ["Al", "1a", 0, 0, 0], ["C", "2i", "2/3", "1/3", 0.2544], ["Sb", "1d", "1/3", "2/3", 0.5]], "relaxed_in": "r²SCAN", "starting_structure": "a calculated one from the Open Quantum Materials Database"}, "ground_state": {"method": "r²SCAN", "program": "dft", "energy_above_hull_meV_per_atom": 104, "magnetic_order": "none"}, "notes_on_the_results": {"notes": ["By Löwdin's projections, Sb's p orbital along the axis of Vzz holds 1.48 electrons, and the two across it 1.09 each on average. These counts move charge from anions to cations, so they compare only between sites with like neighbours, and to about 0.03 electron. In our tests such counts followed large changes of a gradient, but not always those of about 10%.", "At Sc1, Sc2, Al and C, a coarser mesh of k-points may change the gradient by up to a quarter, or by 0.04 × 10²¹ V/m² where it is small."]}, "run_times": {"this_property": ["r²SCAN single point with electric field gradients (8 atoms, 3,456 k-points): 12 s on 16 vCPUs (AMD EPYC).", "r²SCAN single point with electric field gradients (8 atoms, 1,805 k-points): 21 s on 4 vCPUs (AMD EPYC).", "r²SCAN single point (8 atoms, 900 k-points): 20 s on 4 vCPUs (AMD EPYC).", "Together these used 5.9 vCPU-minutes."]}}